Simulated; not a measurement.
{"formula": "NiCl6F2", "space_group": "C2/m", "property": "plasma frequency and Fermi velocity", "method": {"name": "r²SCAN+U+rVV10 (U = 2.4 eV on Ni)", "program": "The DFT code and BoltzTraP2 26.3.1", "known_error": "In our tests on 28 metals, its plasma frequencies missed the measured ones by 13% in the median and were mostly too high, most of all in the magnets Fe and FeSn, at 1.7 and 2.6 times the measured."}, "notes": ["BoltzTraP2 interpolated the bands from 1604 irreducible k-points. The sums over the Fermi surface are at 300 K, without spin–orbit coupling. The plasma frequency is Drude's, unscreened. All electrons are taken to have one mean free path λ, which isn't calculated. Correlations that make electrons heavier are left out.", "These figures depend on the U, and this method can leave a real Mott insulator metallic.", "These are the figures of the magnetic order that is given, and can change much with that order.", "The remaining notes are on the crystal's structure and ground state.", "r²SCAN+U+rVV10 can choose the wrong magnetic order, or give one to a crystal that really has none."], "caution": "Some of these results are doubtful; see the notes after them.", "values": {"plasma_frequency_eV": 3.19, "rms_fermi_velocity_1e5_m_per_s": 5.22, "resistivity_times_mean_free_path_1e-16_ohm_m2": 26.3, "lowest_plasma_frequency_eV": 0.19, "highest_plasma_frequency_eV": 5.47, "resistivity_times_mean_free_path_along_best_axis_1e-16_ohm_m2": 8.95, "resistivity_times_mean_free_path_along_worst_axis_1e-16_ohm_m2": null, "spin_polarisation_of_current_percent": -3}, "structure": {"cell": {"a": 16.26, "b": 2.95, "c": 7.691, "beta": 99.28}, "sites": [["Ni", "2a", 0, 0, 0], ["Cl", "4i", 0.1483, 0, 0.4213], ["Cl", "4i", 0.15, 0, 0.6823], ["Cl", "4i", 0.1527, 0, 0.0535], ["F", "4i", 0.4997, 0, 0.1636]], "relaxed_in": "r²SCAN+U+rVV10 (U = 2.4 eV on Ni)", "starting_structure": "a calculated one from the Alexandria database"}, "ground_state": {"method": "r²SCAN+U+rVV10", "program": "dft", "energy_above_hull_meV_per_atom": 159, "magnetic_order": "ferromagnetic", "kind_of_order_is_decided_in_this_method": false}, "notes_on_the_results": {"notes": ["The plasma frequency is 5.47 eV along b, 0.80 along c and 0.19 normal to the bc plane, with a root mean square of 3.19.", "The resistivity times λ is 8.95 × 10⁻¹⁶ Ω m² along b, 429 along c and 7700 normal to the bc plane, with a harmonic mean of 26.3. A product of over 999 isn't given as a value, since it is only rough, and the k-mesh's noise can make it far too low.", "The mean plasma frequency is 2.23 eV for the majority spin and 2.29 eV for the minority spin, which add in squares. In these sums the two spins have 0.19 and 0.10 states per eV and atom, with root-mean-square velocities of 4.53 and 6.28 × 10⁵ m/s. With one relaxation time, the current's spin polarisation is 3%, in favour of the minority spin.", "A plasma frequency under 0.2 eV may be mostly the k-mesh's noise.", "Its free electrons move almost only along one direction. Such a metal often opens a gap by a Peierls distortion, which needs a larger cell or less symmetry than the relaxation allows.", "The remaining notes are on the crystal's structure and ground state.", "The crystal's relaxation began in space group P-1 with 9 atoms in the primitive cell, and ended within 0.03 Å of the higher symmetry of space group C2/m.", "Started from a learned potential's guess instead, DFT relaxes the crystal into another form, with space group P-1 and 21.42 Å³ per atom, which is 15 meV per atom lower, and which the energy above the hull doesn't count.", "The magnetic order is undecided, since the lowest states are too close to rank with confidence.", "The crystal comes out as a metal with its U, which suits insulators: a U favours moments, and an order of charges or orbitals that would open a gap can be missed."]}, "run_times": {"this_property": ["r²SCAN+U+rVV10 single point with band energies, 7 runs (9 atoms, 612 k-points, spin-polarised): from 43 s (bands at 201 k-points) to 1.7 min (bands at 534 k-points) on 16 vCPUs (Intel Xeon), summing to 8.3 min.", "BoltzTraP2, band interpolation and Boltzmann transport, 3 runs (9 atoms, 10 bands): from 4 s (201 irreducible k-points) to 12 s (1,604 irreducible k-points) on 4 vCPUs (AMD EPYC), summing to 22 s.", "Together these used 2.2 vCPU-hours."]}}